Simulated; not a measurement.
{"formula": "ThC", "space_group": "Fm-3m", "property": "plasma frequency and Fermi velocity", "method": {"name": "r²SCAN", "program": "The DFT code and BoltzTraP2 26.3.1", "known_error": "In our tests on 28 metals, its plasma frequencies missed the measured ones by 13% in the median and were mostly too high, most of all in the magnets Fe and FeSn, at 1.7 and 2.6 times the measured."}, "notes": ["BoltzTraP2 interpolated the bands from 165 irreducible k-points. The sums over the Fermi surface are at 300 K, without spin–orbit coupling. The plasma frequency is Drude's, unscreened. All electrons are taken to have one mean free path λ, which isn't calculated. Correlations that make electrons heavier are left out."], "values": {"plasma_frequency_eV": 3.4, "rms_fermi_velocity_1e5_m_per_s": 4.71, "resistivity_times_mean_free_path_1e-16_ohm_m2": 20.5}, "structure": {"cell": {"a": 5.364}, "sites": [["Th", "4a", 0, 0, 0], ["C", "4b", 0.5, 0.5, 0.5]], "relaxed_in": "r²SCAN", "starting_structure": "a calculated one from the Materials Project"}, "ground_state": {"method": "r²SCAN", "program": "dft", "energy_above_hull_meV_per_atom": 0, "magnetic_order": "none"}, "notes_on_the_results": {"notes": ["The remaining notes are on the crystal's structure and ground state.", "Spin–orbit coupling takes the ground state's density of states at the Fermi level from 0.40 to 0.53 per eV per atom."]}, "run_times": {"this_property": ["r²SCAN single point with band energies, 3 runs (2 atoms, 11×11×11 k-mesh): from 4 s (bands at 72 k-points) to 5 s (bands at 165 k-points) on 4 vCPUs (AMD EPYC), summing to 13 s.", "BoltzTraP2, band interpolation and Boltzmann transport, 2 runs (2 atoms, 3 bands): 7 s (72 irreducible k-points) and 10 s (165 irreducible k-points) on 4 vCPUs (Intel Xeon).", "Together these used 2.0 vCPU-minutes."]}}